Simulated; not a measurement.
{"formula": "LaYAgGa", "space_group": "F-43m", "property": "relaxed structure and formation energy", "method": {"name": "r²SCAN", "program": "dft", "known_error": "On alloys and other crystals with few anions or none in our tests, it missed measured formation enthalpies by 0.05 eV per atom and volumes by 1.5% on average. Its competing phases and elements may have used any of our builds. Put on one zero, their energies agreed within 0.13 meV per atom in nine of ten, but about one magnetic run in fifty ended in another state."}, "notes": ["A learned potential took the relaxation's first steps, and DFT finished it. No distortion of lower symmetry was looked for, except any that an order of spins or orbitals brings, so the crystal may be unstable against one.", "The hull is built from a list of measured and predicted phases of these elements, in the same method. Most of those were relaxed by a learned potential and then loosely by DFT, which in a few left the potential's cell as it was.", "In our tests the cohesive energies of 22 transition metals missed by 0.4 eV per atom on average, and a compound carries its elements' errors in proportion.", "The states at the Fermi level are averaged over about 0.1 eV.", "The formation energy is relative to double hcp La, hcp Y (ferromagnetic in r²SCAN, unlike the real metal; the moments lower that metal by about 40 meV per Y atom), fcc Ag and α-Ga.", "Our list of phases has no other structure of this formula, so none was compared."], "values": {"formation_energy_eV_per_atom": -0.469, "energy_above_hull_meV_per_atom": 48, "cohesive_energy_eV_per_atom": 3.91, "band_gap_eV": 0.0, "states_at_fermi_level_per_eV_per_atom": 0.64, "unenhanced_sommerfeld_coefficient_mJ_per_K2_per_mol_of_atoms": 1.52, "density_g_per_cm3": 6.57, "volume_Å3_per_atom": 25.64, "magnetic_order": "none", "dimensions_of_bonding": 3, "is_polar": false, "nearest_neighbours_Å": {"La–Ag": 3.22, "La–Ga": 3.22, "Y–Ag": 3.22}, "neighbours": {"La": "4 Ag at 3.22 Å, 4 Ga at 3.22 Å and 6 Y at 3.71 Å", "Y": "4 Ag at 3.22 Å, 4 Ga at 3.22 Å and 6 La at 3.71 Å", "Ag": "4 La at 3.22 Å and 4 Y at 3.22 Å", "Ga": "4 La at 3.22 Å and 4 Y at 3.22 Å"}, "shortest_distances_of_other_pairs_Å": {"Ag–Ga": 3.71}, "lowest_mixture_of_other_formulas": [{"formula": "YGa", "space_group": "Cmcm", "share_of_atoms": 0.5, "formation_energy_eV_per_atom": -0.764, "structure_is_from": "the Materials Project"}, {"formula": "LaAg", "space_group": "Pnma", "share_of_atoms": 0.5, "formation_energy_eV_per_atom": -0.268, "structure_is_by_analogy": true}], "energy_above_that_mixture_meV_per_atom": 48}, "structure": {"cell": {"a": 7.43}, "sites": [["La", "4a", 0, 0, 0], ["Y", "4b", 0.5, 0.5, 0.5], ["Ag", "4c", 0.25, 0.25, 0.25], ["Ga", "4d", 0.75, 0.75, 0.75]], "relaxed_in": "r²SCAN", "before_relaxation": {"source": "a calculated one from the Alexandria database", "space_group": "F-43m", "cell": {"a": 7.449}, "sites": [["La", "4a", 0, 0, 0], ["Y", "4b", 0.5, 0.5, 0.5], ["Ag", "4c", 0.25, 0.25, 0.25], ["Ga", "4d", 0.75, 0.75, 0.75]]}}, "notes_on_the_results": {"notes": ["No lower state came from starting with parallel or opposed spins. The first, coarse run had moments, which died in the relaxation."]}, "run_times": {"relaxation_and_ground_state": ["The learned potential PET-MAD, first guess at the structure, which DFT may not use (4 atoms): 13 s on 4 vCPUs (AMD EPYC).", "r²SCAN single point, 9 runs: from 5 s (4 atoms, 432 k-points, light settings) to 24 s (8 atoms, 256 k-points, spin-polarised, light settings) on 4 vCPUs (AMD EPYC), summing to 1.7 min.", "r²SCAN relaxation, 3 runs (4 atoms): from 18 s (13×13×13 k-mesh, 3 steps) to 23 s (7×7×7 k-mesh, spin-polarised, 4 steps) on 4 vCPUs (AMD EPYC), summing to 62 s.", "r²SCAN single point with band energies (4 atoms, 432 k-points, bands at 83 k-points): 9 s on 4 vCPUs (AMD EPYC).", "Together these used 12 vCPU-minutes."]}}